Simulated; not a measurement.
{"formula": "Ba2MgAs2", "space_group": "Cmc2_1", "property": "point defect", "of": {"defect": "interstitial Ba"}, "method": {"name": "DD-RSH-CAM supercell at one k-point, with the atoms held where r²SCAN+rVV10 left them after a search in PBEsol, and corrected for its size", "program": "VASP 6.6.1, with our DFT code for the band gap and the permittivities, and pydefect 0.10.1 for the correction"}, "notes": ["Charges from +2 to 0 were calculated, in a supercell of 50 atoms whose images lie 12.1 Å apart. There, at one mean-value k-point, away from Γ, VASP relaxed six defect structures with PBEsol, and then, with r²SCAN+rVV10, the best at each charge that the defect held. A relaxation stops, often at its first step in the second functional, once it is predicted to gain under 4 meV more in the first or 8 meV in the second, and that gain is counted. One that runs out of steps may have up to 50 meV left. The size correction (after Kumagai and Oba) uses a static permittivity of 15.2 to 15.7 by axis.", "Only its likeliest places were calculated, so a lower one may have been missed. Only the nearest neighbours are listed, so longer bonds may be left out.", "The remaining notes are on the crystal's structure and ground state.", "The gap in r²SCAN+rVV10 is typically 20 to 30% too narrow, by our tests."], "caution": "Some of these results are doubtful; see the notes after them.", "structure": {"cell": {"a": 4.58, "b": 17.3, "c": 8.138}, "sites": [["Ba", "4a", 0, 0.0422, 0], ["Ba", "4a", 0, 0.2037, 0.3275], ["Mg", "4a", 0, 0.4072, 0.1411], ["As", "4a", 0, 0.168, 0.7135], ["As", "4a", 0, 0.4437, 0.8031]], "relaxed_in": "r²SCAN+rVV10", "starting_structure": "a calculated one from the Open Quantum Materials Database"}, "values": {"host_band_gap_eV": 1.6, "stable_charges": [2, 1, 0], "further_charges_may_be_stable": true, "transition_levels": [{"charges": "+2/+1", "above_valence_band_eV": 1.39, "below_conduction_band_eV": 0.21}, {"charges": "+1/0", "above_valence_band_eV": null, "below_conduction_band_eV": null}]}, "ground_state": {"method": "r²SCAN+rVV10", "program": "our DFT code", "energy_above_hull_meV_per_atom": 0, "magnetic_order": "none"}, "notes_on_the_results": {"notes": ["VASP then ran DD-RSH-CAM on three of the defect's structures and on the perfect cell, with the atoms held. Those are the states that were stable in r²SCAN or might become so, and the hybrid hasn't tested any other charge. The valence-band top is the perfect cell's highest level, moved by r²SCAN's step from its k-point to the true top, and the gap of 1.6 eV is DD-RSH-CAM's by our DFT code. DD-RSH-CAM's share of exact exchange falls from 100% at short range to 12% at long range, which is the inverse of the crystal's electronic permittivity, and is half way between at 0.4 Å.", "As the Fermi level rises through the gap, the defect's charge goes from +2 to +1, then 0. (+2/+1) lies 1.39 eV above the valence-band top and 0.21 eV below the conduction-band bottom. (+1/0) isn't settled: at a charge of 0, a further electron may well be held like the one before it, but this method can't show by how much. It isn't known whether the defect can turn negative.", "Counting from the valence-band top, the study from r²SCAN+rVV10's energies, in HSE06's gap of 1.5 eV, has (+2/+1) at 1.25 eV; (+1/0) not settled. That puts (+2/+1) 0.21 eV below HSE06's conduction-band bottom.", "At a charge of +2, it has 4 As at 3.08 to 3.23 Å, 3 Ba at 3.33 to 3.46 Å and 1 Mg at 3.39 Å, and one Ba atom has moved 0.8 Å away from it. At a charge of +1, with one unpaired electron and 33% of the atoms' spin on one Ba, it has 4 As at 3.06 to 3.38 Å, 5 Ba at 3.33 to 3.64 Å and 1 Mg at 3.53 Å, and one Ba atom has moved 0.7 Å away from it.", "These further numbers aren't settled. By DD-RSH-CAM's own states, at +2, +1 and 0, (+1/0) lies 0.03 eV inside the conduction band. The energy of so spread an electron depends on the cell. At its one k-point, the perfect crystal's lowest empty level lies 0.43 eV above the conduction-band bottom, and the electron gains up to 0.20 eV by exchange with itself.", "Another form of this crystal is 2 meV per atom lower, so this one may be unstable to a distortion that this supercell can't hold."], "on_the_method": {"known_error": "This sort of defect wasn't checked systematically, but donors' levels deeper than 0.1 eV were 0.4 eV from measured ones on average, and anion vacancies' 0.2 eV."}}, "run_times": {"this_property": ["Our DFT code, r²SCAN DFPT permittivity and Born charges with their ground state (10 atoms, 80 k-points, further k-points of its own for the field's response): 56 s on 16 vCPUs (AMD EPYC).", "Our DFT code, RPA@r²SCAN dielectric matrix at one q-point with its ground state (10 atoms, 3 k-points, 1,345 empty bands, 150 eV screening cutoff): 66 s on 16 vCPUs (Intel Xeon).", "Our DFT code, DD-RSH-CAM single point (10 atoms, 48 k-points): 1.8 min on 16 vCPUs (Intel Xeon).", "Our DFT code, DD-RSH-CAM's screened stand-in single point with band energies (10 atoms, 48 k-points, bands at 2 k-points): 2.9 min on 16 vCPUs (Intel Xeon).", "Our DFT code, r²SCAN single point, 2 runs (10 atoms): 12 s (36 k-points) and 25 s (144 k-points) on 4 vCPUs (AMD EPYC).", "Our DFT code, r²SCAN single point with band energies, 2 runs (10 atoms, 36 k-points): 18 s (bands at 17 k-points) and 36 s (bands at 62 k-points) on 4 vCPUs (AMD EPYC).", "Our DFT code, HSE06 single point with band energies (10 atoms, 48 k-points, bands at 2 k-points): 2.8 min on 16 vCPUs (AMD EPYC).", "Our DFT code, r²SCAN single point with band energies (10 atoms, 80 k-points, bands at 4 k-points): 18 s on 4 vCPUs (AMD EPYC).", "Our DFT code, r²SCAN DFPT Γ-point phonons, permittivity and Born charges with their ground state (10 atoms, 80 k-points, further k-points of its own for the field's response): 79 s on 16 vCPUs (AMD EPYC).", "pydefect, finite-size charge corrections, 8 runs: 2 s each on 4 vCPUs, summing to 16 s.", "Its runs, timed or not, include those on the perfect crystal, and the semilocal search for the defect's structures."]}}